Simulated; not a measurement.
{"formula": "BaIn2HfF8", "space_group": "P2/m", "property": "band gap under pressure", "method": {"name": "r²SCAN, from cells of slightly less and more volume with the shape and atoms relaxed, at 0 K", "program": "dft", "known_error": "In our tests of r²SCAN on nine mostly stiff crystals without moments, the gap's dE/d ln V was on average 1.0 eV from the measured one and its dE/dP 7 meV per GPa, though a soft crystal's error per GPa can be many times that."}, "notes": ["The slopes leave out spin–orbit coupling, which can change them.", "The remaining notes are on the crystal's structure and ground state.", "The gap of a halide in r²SCAN is typically 25 to 35% too narrow, by our tests."], "caution": "Some of these results are doubtful; see the notes after them.", "values": {"gap_slope_with_pressure_meV_per_GPa": -34.6, "gap_slope_with_log_volume_eV": 0.95, "least_direct_gap_slope_with_log_volume_eV": 0.29, "hydrostatic_bulk_modulus_GPa": 27.4}, "structure": {"cell": {"a": 4.45, "b": 7.873, "c": 6.467, "beta": 93.54}, "sites": [["Ba", "1a", 0, 0, 0], ["In", "2l", 0.5, 0.2502, 0.5], ["Hf", "1b", 0, 0.5, 0], ["F", "2m", 0.4951, 0, 0.2463], ["F", "2n", 0.3817, 0.5, 0.1772], ["F", "4o", 0.1079, 0.3032, 0.8159]], "relaxed_in": "r²SCAN", "starting_structure": "a calculated one from the Alexandria database"}, "ground_state": {"method": "r²SCAN", "program": "dft", "energy_above_hull_meV_per_atom": 140, "band_gap_eV": 2.41, "band_gap_with_spin_orbit_eV": 2.39, "magnetic_order": "none"}, "notes_on_the_results": {"notes": ["With 2% less and more volume (steps of 0.02 in ln V), and the shape and atoms relaxed, the pressure changes by +0.58 and −0.52 GPa, which is a bulk modulus of 27.4 GPa. Each 1% of volume changes a by 0.71%, b by 0.04% and c by 0.23%, and the angles too.", "The r²SCAN gap changes by −18 meV when squeezed and by +20 meV when stretched, so dE/d ln V is 0.95 eV and dE/dP is −34.6 meV per GPa.", "The least direct gap changes by −4 meV when squeezed and by +8 meV when stretched, so its dE/d ln V is 0.29 eV and its dE/dP is −10.5 meV per GPa. The two sides differ, so that slope is rough.", "A small strain leads to a lower energy, so the structure may be unstable, and these results are for it with its symmetry kept.", "A slope of under 1 eV in the volume is within the method's error, so even its sign is unsure."]}, "run_times": {"this_property": ["r²SCAN relaxation in a fixed cell, 7 runs (12 atoms, 180 k-points): from 10 s (1 step) to 25 s (4 steps) on 16 vCPUs (AMD EPYC), summing to 2.2 min.", "r²SCAN single point with band energies, 3 runs (12 atoms, bands at 64 k-points): from 20 s (40 k-points) to 26 s (54 k-points) on 4 vCPUs, summing to 68 s.", "Together these used 40 vCPU-minutes."]}}